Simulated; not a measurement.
{"formula": "Zn2GaO2N", "space_group": "Cmc2_1", "property": "band gap", "method": {"name": "HSE06, without phonons or spin–orbit coupling, but for the values that name the coupling", "program": "dft", "known_error": "In our tests on 150 semiconductors to which it gave 1 to 4 eV, HSE06 missed the measured gap by 0.3 eV on average, and was up to about 1 eV too narrow in ionic ones."}, "structure": {"cell": {"a": 9.607, "b": 5.591, "c": 5.229}, "sites": [["Zn", "8b", 0.1614, 0.1707, 0], ["Ga", "4a", 0, 0.3443, 0.494], ["O", "8b", 0.1602, 0.1729, 0.6117], ["N", "4a", 0, 0.3433, 0.133]], "relaxed_in": "r²SCAN", "starting_structure": "a calculated one from the Alexandria database"}, "values": {"band_gap_eV": 2.64, "gap_type": "direct", "valence_top_at": "Γ", "conduction_bottom_at": "Γ", "least_direct_gap_eV": 2.64, "band_gap_with_spin_orbit_eV": 2.64}, "ground_state": {"method": "r²SCAN", "program": "dft", "energy_above_hull_meV_per_atom": 18, "band_gap_eV": 1.57, "magnetic_order": "none"}, "notes_on_the_results": {"notes": ["Spin–orbit coupling doesn't change the gap in r²SCAN on this structure, and so is taken not to change HSE06's."]}, "run_times": {"this_property": ["HSE06 single point (12 atoms, 64 k-points): 33 s on 16 vCPUs (AMD EPYC).", "r²SCAN+SOC single point with band energies (12 atoms, 72 k-points, with a search for the band edges): 1.9 min on 16 vCPUs (AMD EPYC).", "Together these used 39 vCPU-minutes.", "Of these, the runs added for a study of the band edges with spin–orbit coupling used 30 vCPU-minutes."]}}